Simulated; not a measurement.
{"formula": "Mn2Pd4Pt3", "space_group": "C2/m", "property": "electric field gradients and quadrupole couplings", "method": {"name": "r²SCAN", "program": "our DFT code", "known_error": "These runs use our DFT code's usual PAW data, as the ground state did."}, "notes": ["The gradients are for atoms at rest. Vzz is the tensor's principal value of largest size. A coupling is the size of eQVzz/h, for the isotope's tabulated quadrupole moment Q (Stone, IAEA, INDC(NDS)-0833, 2021). A site's number counts its element's sites in the structure's order.", "Spin–orbit coupling is left out, which can move the gradients at and beside Pt. In our tests it moved some heavy elements' by next to nothing, and Bi's in Bi₂Se₃ by over half.", "The gradients are those of the magnetic state, whose order, uneven filling of the orbitals or slight distortion can give a site a gradient or an asymmetry that the structure's symmetry forbids. Where it makes a site's atoms differ, the largest is given. An NQR line leaves out the hyperfine field of that order, which would split it.", "The remaining notes are on the crystal's structure and ground state.", "r²SCAN can give a metal moments that are too large, or that the real one lacks, and can choose the wrong order."], "caution": "Some of these results are doubtful; see the notes after them.", "structure": {"cell": {"a": 8.696, "b": 3.944, "c": 8.253, "beta": 107.93}, "sites": [["Mn", "4i", 0.335, 0, 0.7783], ["Pd", "4i", 0.0045, 0, 0.6685], ["Pd", "4i", 0.3328, 0, 0.1084], ["Pt", "2a", 0, 0, 0], ["Pt", "4i", 0.3317, 0, 0.4472]], "relaxed_in": "r²SCAN", "starting_structure": "a calculated one from the Alexandria database"}, "values": {"sites": {"Mn": {"Vzz_1e21_V_per_m2": -1.09, "asymmetry": 0.92, "isotope": "55Mn", "quadrupole_coupling_size_MHz": 8.73, "highest_NQR_line_MHz": 2.34}, "Pd1": {"Vzz_1e21_V_per_m2": 3.06, "asymmetry": 0.32, "isotope": "105Pd", "quadrupole_coupling_size_MHz": 48.8, "highest_NQR_line_MHz": 14.4}, "Pd2": {"Vzz_1e21_V_per_m2": 1.54, "asymmetry": 0.34, "isotope": "105Pd", "quadrupole_coupling_size_MHz": 24.5, "highest_NQR_line_MHz": 7.2}, "Pt1": {"Vzz_1e21_V_per_m2": -5.42, "asymmetry": 0.65, "Vzz_axis": "at 41° to its shortest bond (to Pd)"}, "Pt2": {"Vzz_1e21_V_per_m2": -2.34, "asymmetry": 0.56, "Vzz_axis": "along its bonds to Mn and Pd"}}}, "ground_state": {"method": "r²SCAN", "program": "our DFT code", "energy_above_hull_meV_per_atom": 34, "magnetic_order": "antiferromagnetic"}, "notes_on_the_results": {"notes": ["By Löwdin's projections in our DFT code, Pt1's d orbitals hold 9.14 electrons, and dxy + dx²−y² − (dxz + dyz)/2 − dz² is +0.03, with z along the axis of Vzz; Pt2's d orbitals hold 9.06 electrons, and dxy + dx²−y² − (dxz + dyz)/2 − dz² is −0.10, with z along the axis of Vzz. These counts move charge from anions to cations, so they compare only between sites with like neighbours, and to about 0.03 electron. A positive imbalance makes Vzz more positive, but uneven p orbitals, which aren't counted, often outweigh it.", "The gradient at Pd1, Pd2, Pt1 and Pt2 is what is left of large parts that cancel. In our repeats of gradients over 0.3 × 10²¹ V/m² that passed our other checks, our DFT code's and VASP's sizes differed by over a quarter at 3 of 36 sites of Pd.", "At Mn, Pd1 and Pd2, a coarser mesh of k-points may change the gradient by up to a quarter, or by 0.04 × 10²¹ V/m² where it is small.", "We haven't compared a gradient at Pt1 and Pt2 with measurement, so the known error doesn't cover it.", "Where the asymmetry is near 1, Vzz's sign and axis say little."]}, "run_times": {"this_property": ["Our DFT code, r²SCAN single point with electric field gradients (9 atoms, 3,456 k-points, spin-polarised): 7.0 min on 16 vCPUs (Intel Xeon).", "Our DFT code, r²SCAN single point with electric field gradients on a coarser k-mesh as a check (9 atoms, 1,512 k-points, spin-polarised): 3.4 min on 16 vCPUs (Intel Xeon).", "Our DFT code, r²SCAN single point (9 atoms, 675 k-points, spin-polarised): 84 s on 16 vCPUs (AMD EPYC).", "Together these used 3.1 vCPU-hours."]}}